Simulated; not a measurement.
{"formula": "BaMnB2O5", "space_group": "P2_1/c", "property": "dielectric response", "method": {"name": "r²SCAN+U (U = 1.7 eV on Mn) finite displacements for the vibrations and the Born charges, by forces and Berry phases, and HSE06 perturbation theory for the electronic permittivity, at 0 K, in its magnetic order", "program": "dft", "known_error": "In our tests of this method on magnetic insulators in which HSE06 gave a value, most of them with a U, the electronic permittivity was typically 5% from the measured one (12 crystals, whose mean errors reached 10%), and the static one typically 7% (15, many measured at room temperature, whose mean errors reached 21%)."}, "notes": ["Perturbation theory here doesn't take r²SCAN with spin, so the electronic permittivity is HSE06's, on the same structure.", "The indices and the reflectance, at normal incidence, hold well below the gap and above the vibrations, and the polarisability is by Clausius and Mossotti's relation. A single permittivity is a mean over directions, and the single index and the reflectance follow from the mean electronic permittivity. The principal indices are listed lowest first, and the birefringence is their spread.", "Tensors have x along a and y in the plane of a and b, and a Born tensor is that of the atom at its site's listed position, with a row for each direction of the field. An element's sites are numbered in the structure's order.", "The listed frequencies are harmonic, at Γ and transverse, with each degenerate set given once. Stability away from Γ wasn't calculated.", "The remaining notes are on the crystal's structure and ground state.", "In our tests on oxides of divalent Mn or Ni, the gap in r²SCAN with a U was mostly too narrow, by up to 1.8 eV.", "r²SCAN+U can choose the wrong magnetic order, or give one to a crystal that really has none."], "structure": {"cell": {"a": 8.294, "b": 8.668, "c": 6.524, "beta": 92.74}, "sites": [["Ba", "4e", 0.1493, 0.0804, 0.224], ["Mn", "4e", 0.4681, 0.6882, 0.4702], ["B", "4e", 0.1792, 0.7171, 0.146], ["B", "4e", 0.2955, 0.0509, 0.6985], ["O", "4e", 0.0455, 0.7019, 0.594], ["O", "4e", 0.1737, 0.5538, 0.1233], ["O", "4e", 0.3232, 0.7183, 0.7188], ["O", "4e", 0.3305, 0.1693, 0.5724], ["O", "4e", 0.3608, 0.0299, 0.8906]], "relaxed_in": "r²SCAN+U (U = 1.7 eV on Mn)", "starting_structure": "a calculated one from the Materials Cloud three-dimensional crystals database, as copied in the data set Massive Atomic Diversity"}, "values": {"static_permittivity": 7.72, "electronic_permittivity": 2.91, "ionic_permittivity": 4.82, "refractive_index": 1.7, "principal_refractive_indices": [1.674, 1.719, 1.721], "birefringence": 0.047, "reflectance_below_the_gap": 0.068, "electronic_polarisability_Å3_per_formula_unit": 10.9, "static_permittivity_tensor": [[7.61, 0, 0.26], [0, 7.91, 0], [0.26, 0, 7.65]], "electronic_permittivity_tensor": [[2.9, 0, 0.08], [0, 2.95, 0], [0.08, 0, 2.87]], "born_charges_e": [{"site": "Ba", "mean": 2.69, "tensor": [[2.6, -0.19, 0], [-0.05, 2.77, 0.02], [-0.03, 0.1, 2.69]]}, {"site": "Mn", "mean": 2.19, "tensor": [[2.35, 0.11, 0.16], [0.16, 2.13, -0.22], [0.17, -0.31, 2.09]]}, {"site": "B1", "mean": 2.07, "tensor": [[2.6, -0.17, 0.61], [-0.21, 2.67, 0.12], [0.57, 0.01, 0.92]]}, {"site": "B2", "mean": 2.11, "tensor": [[1.42, 0.81, 0.62], [0.93, 2.3, -0.61], [0.62, -0.6, 2.61]]}, {"site": "O1", "mean": -1.88, "tensor": [[-2.23, -0.33, -0.37], [-0.33, -2.01, -0.26], [-0.33, -0.23, -1.4]]}, {"site": "O2", "mean": -1.76, "tensor": [[-1.54, 0.55, -0.25], [0.67, -2.57, -0.08], [-0.26, 0.03, -1.18]]}, {"site": "O3", "mean": -1.78, "tensor": [[-2.21, 0.16, -0.27], [0.23, -1.46, -0.09], [-0.21, -0.09, -1.66]]}, {"site": "O4", "mean": -1.84, "tensor": [[-1.55, -0.46, -0.01], [-0.51, -2.15, 0.51], [0.02, 0.51, -1.83]]}, {"site": "O5", "mean": -1.79, "tensor": [[-1.45, -0.01, -0.48], [-0.02, -1.69, 0.13], [-0.53, 0.11, -2.23]]}], "infrared_active_frequencies_cm-1": [84, 93, 105, 106, 107, 123, 132, 132, 153, 159, 167, 167, 175, 184, 203, 214, 217, 219, 225, 269, 272, 274, 297, 307, 342, 367, 417, 458, 485, 496, 511, 613, 614, 624, 631, 704, 734, 734, 743, 818, 823, 983, 985, 1113, 1152, 1226, 1231, 1346, 1355, 1371, 1391], "permittivity_that_each_adds": [0.01, 0.02, 0.23, 0.02, 0.16, 0.15, 0.45, 0.0, 0.01, 0.2, 0.71, 0.18, 0.0, 0.11, 0.31, 0.16, 0.26, 0.17, 0.24, 0.19, 0.0, 0.06, 0.23, 0.11, 0.09, 0.09, 0.0, 0.01, 0.01, 0.01, 0.01, 0.0, 0.05, 0.01, 0.0, 0.06, 0.01, 0.02, 0.0, 0.0, 0.0, 0.0, 0.0, 0.18, 0.01, 0.08, 0.0, 0.03, 0.05, 0.02, 0.09], "other_optical_frequencies_cm-1": [76, 82, 85, 93, 95, 103, 118, 139, 141, 153, 157, 157, 169, 173, 182, 183, 188, 199, 207, 216, 228, 228, 254, 264, 284, 291, 304, 330, 374, 410, 463, 474, 499, 518, 612, 617, 624, 630, 704, 736, 737, 742, 823, 826, 985, 987, 1116, 1130, 1243, 1261, 1357, 1360, 1397, 1414], "highest_polar_longitudinal_frequency_cm-1": 1470}, "ground_state": {"method": "r²SCAN+U", "program": "dft", "energy_above_hull_meV_per_atom": 0, "magnetic_order": "antiferromagnetic"}, "notes_on_the_results": {"notes": ["Of the 4.82 that the ions add to the mean permittivity, 0.71 comes from the vibration at 167 cm⁻¹ (kinetic energy 68% O, 11% B, 10% Ba and 10% Mn) and 0.45 from that at 132 cm⁻¹ (43% O, 31% Ba and 21% Mn). The lowest vibration that adds 0.1 or more is at 105 cm⁻¹ (50% Ba, 31% Mn and 17% O), and adds 0.23. The polar vibrations' mean frequency, weighted by what each adds and taken over inverse squares, is 179 cm⁻¹.", "The lowest optical vibration's kinetic energy is 75% Ba and 17% O, and the highest one's 73% B and 27% O.", "The structure's symmetry forbids piezoelectricity.", "For comparison, the crystal was relaxed again and calculated wholly in PBEsol, with a U of 3.9 eV on Mn. Its volume there is 1.3% smaller. That gives a mean electronic permittivity of 3.22 and a static one of 8.35, with the lowest vibration at 75 cm⁻¹. That relaxation, and any run in PBEsol with phonons or Berry phases, count in this record's times, but not in its values."]}, "run_times": {"this_property": ["r²SCAN+U finite-difference Γ-point phonons with their ground state (36 atoms, 24 k-points, spin-polarised): 80 min on 16 vCPUs (AMD EPYC).", "r²SCAN+U single point with Berry-phase polarisation, 55 runs (36 atoms, 36 k-points, spin-polarised): 1.9 to 3.8 min each on 16 vCPUs (AMD EPYC), summing to 2.5 h.", "HSE06 single point (36 atoms, 8 k-points, spin-polarised): 78 s on 16 vCPUs (AMD EPYC).", "HSE06 DFPT permittivity and Born charges with their ground state (36 atoms, 8 k-points, spin-polarised): 19 min on 32 vCPUs (AMD EPYC).", "PBEsol+U single point, 2 runs (36 atoms, spin-polarised): 18 s (24 k-points) and 33 s (90 k-points) on 16 vCPUs (AMD EPYC).", "PBEsol+U relaxation (36 atoms, 24 k-points, spin-polarised, 6 steps): 24 s on 16 vCPUs (AMD EPYC).", "PBEsol+U single point with band energies, 2 runs (36 atoms, 90 k-points, spin-polarised): 44 s (bands at 29 k-points) and 91 s (bands at 107 k-points) on 16 vCPUs (AMD EPYC).", "PBEsol+U DFPT Γ-point phonons, permittivity and Born charges with their ground state (36 atoms, 24 k-points, spin-polarised): 71 min on 16 vCPUs (AMD EPYC).", "Together these used 92 vCPU-hours."]}}